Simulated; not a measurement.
{"material": "amorphous Ti₅₃Zr₄₇", "nominal_atomic_percent": {"Ti": 53.0, "Zr": 47.0}, "how_its_cells_were_made": "The learned potential PET-MAD-S 1.6 cooled 6 melts of about 100 atoms (starting temperature 1600 to 1800 K) at 14 to 130 K/ps, with its pressure corrected to DFT's, to 45% of their starting temperature, and then to 300 K in a few ps. VASP, in r²SCAN at one k-point, without spin, then relaxed each glass's atoms and volume at 0 K. So fast a quench leaves more disorder than a real glass has, and the composition may really crystallise or unmix.", "cell": "Number 5 of 6. One cell's values scatter about the glass's.", "atoms_in_the_cell": {"Ti": 53, "Zr": 47}, "structure": {"method": "A learned potential's quench, relaxed in r²SCAN by VASP.", "cubic_cell_side_angstrom": 12.624, "positions_angstrom": {"Ti": [[3.92, 5.7, 6.12], [5.32, 8.98, 6.3], [0.21, 6.69, 6.45], [3.44, 0.7, 8.3], [8.19, 10.36, 7.48], [1.64, 11.39, 0.06], [1.4, 7.96, 9.14], [10.26, 5.46, 2.39], [11.45, 1.94, 7.43], [5.63, 4.69, 8.87], [8.72, 8.83, 9.84], [12.35, 9.56, 1.38], [7.82, 6.74, 3.8], [1.42, 8.53, 12.11], [9.78, 1.36, 12.41], [6.91, 12.14, 9.2], [11.98, 4.53, 7.53], [0.23, 4.52, 2.05], [8.5, 3.99, 3.91], [2.47, 5.78, 3.43], [0.57, 12.58, 8.4], [7.66, 9.32, 4.96], [5.51, 2.31, 2.15], [5.74, 4.34, 12.44], [11.0, 4.06, 12.49], [9.78, 1.47, 4.43], [10.9, 2.61, 2.13], [8.19, 0.86, 2.15], [8.99, 2.96, 6.49], [11.65, 8.63, 10.78], [1.74, 6.32, 0.81], [3.8, 9.85, 0.86], [6.04, 4.95, 2.55], [11.64, 6.98, 0.58], [9.45, 11.33, 4.25], [8.47, 0.22, 6.59], [3.54, 4.28, 1.29], [12.04, 1.23, 10.8], [6.12, 9.43, 9.02], [11.67, 11.27, 11.73], [4.09, 3.11, 7.0], [2.13, 11.48, 5.85], [8.4, 11.01, 1.65], [2.14, 2.83, 3.07], [1.3, 10.51, 10.16], [11.06, 3.54, 9.82], [9.86, 6.26, 11.09], [2.05, 0.67, 10.78], [4.31, 3.79, 4.31], [1.66, 4.35, 5.57], [1.22, 2.58, 9.07], [6.82, 11.82, 4.06], [2.1, 8.61, 2.55]], "Zr": [[4.62, 7.01, 0.85], [2.43, 8.14, 5.56], [9.37, 1.13, 9.37], [2.04, 11.84, 2.8], [3.39, 5.61, 11.02], [1.35, 3.49, 11.88], [7.89, 3.69, 10.77], [2.16, 5.16, 8.34], [6.7, 6.72, 10.58], [7.93, 6.36, 0.74], [3.79, 8.65, 10.78], [6.67, 4.89, 6.0], [8.24, 3.38, 1.02], [12.62, 10.09, 4.19], [7.6, 7.44, 7.4], [9.49, 8.91, 0.05], [10.31, 9.04, 6.03], [4.2, 2.62, 10.43], [11.58, 4.01, 4.66], [6.41, 9.63, 12.05], [4.44, 11.77, 10.89], [8.67, 11.46, 11.34], [6.8, 1.95, 4.8], [3.4, 10.34, 8.18], [5.54, 11.93, 6.69], [6.48, 2.09, 8.1], [9.87, 8.65, 2.97], [0.53, 1.31, 0.95], [8.75, 4.86, 8.57], [6.65, 8.96, 2.27], [10.9, 7.23, 8.44], [4.49, 7.26, 8.27], [3.99, 0.89, 4.54], [6.71, 1.16, 11.96], [4.9, 7.24, 4.01], [4.25, 10.29, 4.02], [1.58, 1.69, 6.34], [11.07, 12.12, 1.92], [0.01, 1.17, 3.99], [3.44, 1.17, 0.65], [5.57, 11.94, 1.56], [12.4, 7.1, 3.59], [0.1, 5.88, 10.63], [11.38, 12.04, 6.2], [0.4, 9.65, 7.28], [9.83, 6.08, 5.64], [10.73, 10.95, 8.96]]}}, "density": {"method": "The volume that VASP's r²SCAN gave after the learned potential's quench.", "known_error": "Against 31 measured amorphous metals it was 3% high on average, and its root-mean-square error in a change was 9%.", "g_per_cm3": 5.63}, "resistivity": {"method": "Calculated by the Kubo–Greenwood formula, in r²SCAN without spin, by our plane-wave PAW DFT code, at 500 eV on a shifted 3×3×3 mesh. The formula's delta function is broadened to a half-width of 0.1 eV at 1/e of its height. The conductivity is averaged over the axes. The structure is VASP's relaxed one, with no thermal motion, so the temperature enters only by the Fermi function. Spin–orbit coupling, localisation beyond the cell, and a real sample's impurities, voids and surfaces are left out.", "known_error": "It narrowly missed our bar on 93 measured amorphous metals with under 40% of Mn, Fe and Co. It was about 10% low on average, and the root-mean-square error of the logarithm was 26% (32% among films), against 53% for one constant. By a split made afterwards, the 71 that are based on transition metals give 21% against 28%, with 83% of clearly different pairs in the right order, where our bar is 85%. All ten that measure over 300 µΩ cm came out at 0.4 to 0.7 of that. Only one of the 93 held nitrogen, and none was a boride or phosphide of an early transition metal.", "at_300_k_microohm_cm": 168.0, "at_other_broadenings_microohm_cm": {"0.05 eV": 173.0, "0.2 eV": 161.0, "0.4 eV": 150.0}, "notes_on_the_results": {"cautions": ["Among the checked alloys that were calculated at 100 to 200 µΩ cm, one constant did as well as this method (22%), so a small difference from another such alloy may not be real."]}}, "density_of_states": {"method": "Our sums over the same levels, in r²SCAN without spin, by our plane-wave PAW DFT code, each broadened by exp(−x²/s²) with s = 0.15 eV, and counting both spins.", "known_error": "It wasn't checked against measurements. A measured Sommerfeld coefficient is larger than the bare one, by the electrons' coupling to vibrations and spins.", "at_the_fermi_level_per_ev_and_atom": 1.2}, "run_times": ["r²SCAN ground state and Kubo–Greenwood sums in our DFT code (100 atoms): 434 s on 16 vCPUs (AMD EPYC)."]}